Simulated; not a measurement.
{"formula": "LuNi4Au", "space_group": "F-43m", "property": "electric field gradients and quadrupole couplings", "method": {"name": "r²SCAN", "program": "our DFT code", "known_error": "In our tests on 74 crystals, none a known magnet or with a U, 83 quadrupole couplings lay typically 10% from the measured ones, but small ones can be far off, and in four salts with nearly degenerate d orbitals Fe's Mössbauer splittings were mostly 1.6 to 3 times too large."}, "notes": ["The gradients are for atoms at rest. Vzz is the tensor's principal value of largest size. A coupling is the size of eQVzz/h, for the isotope's tabulated quadrupole moment Q (Stone, IAEA, INDC(NDS)-0833, 2021).", "Spin–orbit coupling is left out, which can move the gradients at and beside Lu and Au. In our tests it moved some heavy elements' by next to nothing, and Bi's in Bi₂Se₃ by over half.", "The gradient at Ni is less sure than the known error says. In our repeats of gradients over 0.3 × 10²¹ V/m² that passed our other checks, our DFT code's and VASP's sizes differed by over a quarter at 17 of 48 sites of Ni and 12 of 44 of Ir, against 4% of all others.", "The gradients are those of the magnetic state, whose order, uneven filling of the orbitals or slight distortion can give a site a gradient or an asymmetry that the structure's symmetry forbids. Where it makes a site's atoms differ, the largest is given. An NQR line leaves out the hyperfine field of that order, which would split it."], "caution": "The crystal's structure or ground state is in some doubt; see the notes after the results.", "structure": {"cell": {"a": 6.855}, "sites": [["Lu", "4a", 0, 0, 0], ["Ni", "16e", 0.6242, 0.6242, 0.6242], ["Au", "4c", 0.25, 0.25, 0.25]], "relaxed_in": "r²SCAN", "starting_structure": "a calculated one from the Materials Project"}, "values": {"sites": {"Lu": {"Vzz_1e21_V_per_m2": 0.0}, "Ni": {"Vzz_1e21_V_per_m2": 0.36, "asymmetry": 0.0, "Vzz_axis": "along ⟨111⟩", "isotope": "61Ni", "quadrupole_coupling_size_MHz": 1.42, "highest_NQR_line_MHz": 0.711}, "Au": {"Vzz_1e21_V_per_m2": 0.0}}}, "ground_state": {"method": "r²SCAN", "program": "our DFT code", "energy_above_hull_meV_per_atom": 4, "magnetic_order": "ferromagnetic"}, "notes_on_the_results": {"notes": ["Among the atoms of Ni, Vzz lies along 4 different directions.", "By Löwdin's projections, Ni's d orbitals hold 8.87 electrons, and dxy + dx²−y² − (dxz + dyz)/2 − dz² is +0.16, with z along the axis of Vzz. These counts move charge from anions to cations, so they compare only between sites with like neighbours, and to about 0.03 electron. A positive imbalance makes Vzz more positive, but uneven p orbitals, which aren't counted, often outweigh it.", "The remaining notes are on the crystal's structure and ground state.", "DFT often gives a metal weak moments that the real one lacks, so this one's may not be real."]}, "run_times": {"this_property": ["Our DFT code, r²SCAN single point with electric field gradients (6 atoms, 17×17×17 k-mesh, spin-polarised): 46 s on 16 vCPUs (AMD EPYC).", "Our DFT code, r²SCAN single point with electric field gradients (6 atoms, 13×13×13 k-mesh, spin-polarised): 71 s on 4 vCPUs (AMD EPYC).", "Our DFT code, r²SCAN single point (6 atoms, 10×10×10 k-mesh, spin-polarised): 53 s on 4 vCPUs (AMD EPYC).", "Together these used 21 vCPU-minutes."]}}